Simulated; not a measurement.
{"property": "core-level binding energies and their shifts (XPS)", "surface": "α-cristobalite SiO₂(101) with 4.9 NH₂ per nm²", "species": "What this step leaves on the surface.", "step": "First ligand exchange, on α-cristobalite SiO₂(101) with 4.9 NH₂ per nm²: Si₂Cl₆ binds at N–H and loses Cl as HCl", "equation": "N–H* + Si₂Cl₆ → N–Si(SiCl₃)Cl₂* + HCl", "notation": "A star marks what is bound to the surface. SiCl₃ is trichlorosilyl.", "molecules": ["Si₂Cl₆, hexachlorodisilane (HCDS)", "HCl, hydrogen chloride"], "structure_from": "r²SCAN+rVV10 in our DFT code relaxed it, after a search with a learned potential. In that functional the step's energy is -0.34 eV, where a negative one is downhill. That doesn't show that the step occurs, and the product may have lower forms.", "series": ["Core levels after a step on several surfaces: Si₂Cl₆ binds at X–H and loses Cl as HCl, changing the surface", "Core levels after a step on α-cristobalite SiO₂(101) with 4.9 NH₂ per nm²: a precursor of Si binds at N–H and loses Cl as HCl, changing the rest of the precursor"], "slab": "The slab was cut from the bulk crystal, with two sheets of tetrahedra. Its lowest layers are held at the bulk's places, and their cut bonds are capped with H. Its top was annealed with the learned potential PET-MAD-S 1.6, and r²SCAN+rVV10 then chose among several forms. Here its cell has 56 O, 34 Si, 8 N, 23 H and 5 Cl in all, on 1.63 nm², which makes 0.61 of the added species per nm². Its top sheet keeps the crystal's tilts. In r²SCAN+rVV10 another pattern of tilts is lower, by 9 meV for each NH₂. The clean face is metastable, as a rearranged form of a slab of 120 atoms lies about 0.1 eV lower in r²SCAN+rVV10.", "definition": "A binding energy is the energy that takes one electron out of that atom's core shell, with the other electrons relaxed and the nuclei held, as in the main line of an X-ray photoelectron spectrum (XPS). It counts from the clean face's vacuum level, with the substrate's own lines held where they are on the clean face, as spectra are aligned in practice. A measured spectrum counts from the sample's Fermi level, and so lies several eV lower, so it's the distances between the lines here, the substrate's included, that compare with one. A shift is this line less the other, so that a positive one is a higher binding energy. Its initial-state part is the change in the depth of the shell's Kohn–Sham level without a hole, and its final-state part is the rest, which is negative where the hole is better screened. Satellites, multiplets and vibrations are left out.", "method": "Plane-wave PAW DFT in VASP 6.6.1, in r²SCAN, HSE06 and PBEsol, all on that one structure, with a cutoff of 450 eV, real-space projectors, Gaussian smearing of 0.05 eV, the Γ point, and the Coulomb kernel cut off across the vacuum. The PAW files are O, Si_GW, N_GW, H and Cl_GW. Each energy is the difference of two self-consistent total energies, with and without the hole (ΔSCF). The hole is spherical and has no spin, and the rest of the core is frozen. The runs have no spin. The electron leaves the slab. Our own classical correction turns the thin slab, with a hole in every cell, into a thick solid with one hole. It treats the hole as a charge in a layered dielectric (after Komsa and Pasquarello, Phys. Rev. Lett. 110, 095505, 2013), whose permittivity is the slab's own answer to a field in r²SCAN. With a hole the bands' fillings are held, with few or no empty bands, so VASP's warnings of too few bands and of their order are expected. The energy is minimised until a step gains under 3 meV, or for at most 16 steps (twice, if those still gain over 30), in PBEsol from the ground state's orbitals, and then in each other functional from the last one's. That aims at the state which grows out of the ground state, though where the hole pulls an empty level down, electrons can drift into it. Charges are Bader's, from critic2, and count the hole's own. They're only a rough guide to a shift, since a hole makes its atom's basin swell, and the border between two atoms of one element moves easily. So a species' gain of Bader electrons overstates what the hole draws from the slab, most of all where its atom is bonded to the surface. A bond here is a distance within about 0.4 Å of the sum of two covalent radii. For H that is 0.3 Å, so a line's fragment may be named without an H that bridges to the surface.", "scale": "The calculation gives only differences, so each functional is made to match one measured line of each element, which no shift depends on: Si 2p3/2 at 107.1 eV in SiH4 gas (our estimate from the 107.3 eV that Ozaki et al., 2016 give for Si 2p, which we take for the doublet's centre); Cl 2p3/2 at 207.39 eV in HCl gas (as given by Beach, 1985); N 1s at 405.52 eV in NH3 gas (as given by Jana and Herbert, 2023); O 1s at 539.9 eV in H2O gas (as given by Ozaki et al., 2016).", "known_errors": "Our lab check was on OH, water and small molecules on oxides, half of them on TiO₂. r²SCAN missed 14 measured shifts between two lines of one element in one sample by 0.30 eV on average, or 11% of their mean size (HSE06 by 0.31 eV and PBEsol by 0.29 eV), and by 1.1 at most, and had the right sign in 14 of the 14 of 0.2 eV or more. It missed 4 distances between lines of unlike elements by 0.34 eV on average, or 0.16% (HSE06 by 0.26 eV and PBEsol by 0.53 eV), and by 0.5 at most. That met our own marks. It had no case like this one, with such a species on this sort of substrate, so these values' errors may be larger. On the molecules by which we chose the PAW files, r²SCAN's shifts differed on average from those of all-electron PySCF, whose whole core relaxes, by 0.18 eV for Si (7%; 6 molecules; 0.11 eV in the final-state part alone), 0.09 eV for Cl (3%; 7 molecules; 0.03 eV in the final-state part alone), 0.04 eV for N (1%; 8 molecules; 0.02 eV in the final-state part alone) and 0.03 eV for O (2%; 8 molecules; 0.05 eV in the final-state part alone). In tests on a few insulators and semiconductors, a line moved by 0.03 eV on average and 0.16 at most with the holes twice as far apart, at the same coverage (21 holes, in PBEsol); by 0.03 eV on average and 0.10 at most with a thicker slab (9 holes, in PBEsol); by 0.01 eV on average and 0.08 at most with a finer k-mesh (15 holes, in PBEsol); by 0.03 eV on average and 0.13 at most with a cutoff of 600 eV and exact projectors (9 holes, in r²SCAN). Between our thin slabs of one compound, the distance of the substrate's own lines from each other varies by up to about 0.4 eV (0.7 in SrTiO₃). No shift of a surface species from a free molecule was checked against measurements, and such a one also has the error of the face's vacuum level. The lines are for this coverage, and include the field of the species in the other cells. In three PBEsol tests outside metals, a quarter of the coverage moved a line by 0.14 to 0.37 eV, or 14 to 27% of the species' change to the vacuum level. A line also depends on its structure: bonds 0.02 Å shorter moved one molecule's Hf 4f by 0.22 eV.", "substrate": {"about": "Its own lines are of a hole on one atom near the clean slab's middle, which is only 4 Å under its outermost atoms, moved by their initial-state shifts to the mean of that element's atoms there.", "binding_energy_eV": {"Si 2p3/2": {"r²SCAN": 107.02, "HSE06": 107.04, "PBEsol": 106.8}, "O 1s": {"r²SCAN": 536.35, "HSE06": 536.3, "PBEsol": 536.35}}, "electronic_permittivity_in_the_slab's_middle_in_r²SCAN": 2.2, "change_of_the_vacuum_level_from_the_clean_face's_in_r²SCAN_eV": 0.63}, "lines": [{"line": "Si 2p3/2", "atom": "Si1", "which_is": "Si in Cl5Si2, bonded to 2 Cl and Si, and to N of the surface", "atoms_like_it_with_itself": 1, "bond_lengths_ang": {"Cl": [2.04, 2.05], "Si": [2.35], "surface N": [1.69]}, "height_over_the_clean_face's_outermost_heavy_atom_ang": 1.4, "binding_energy_eV": {"r²SCAN": 107.07, "HSE06": 107.18, "PBEsol": 106.92}, "shifts": [{"from": "the substrate's own line", "eV": {"r²SCAN": 0.05, "HSE06": 0.15, "PBEsol": 0.12}, "initial-state_part_in_r²SCAN_eV": 0.88, "final-state_part_in_r²SCAN_eV": -0.83}, {"from": "free Si2Cl6's Si bonded to 3 Cl and Si", "eV": {"r²SCAN": -2.11, "HSE06": -2.11, "PBEsol": -2.13}, "initial-state_part_in_r²SCAN_eV": -1.5, "final-state_part_in_r²SCAN_eV": -0.61}], "in_r²SCAN": {"bader_charge_without_and_with_the_hole_e": [2.4, 1.62], "species'_gain_of_bader_electrons_with_the_hole": 0.32, "correction_for_the_hole's_images_already_included_eV": 2.23}}, {"line": "Cl 2p3/2", "atom": "Cl2", "which_is": "Cl in Cl5Si2, bonded to Si", "atoms_like_it_with_itself": 5, "bond_lengths_ang": {"Si": [2.04]}, "height_over_the_clean_face's_outermost_heavy_atom_ang": 4.1, "binding_energy_eV": {"r²SCAN": 204.91, "HSE06": 204.92, "PBEsol": 204.83}, "shifts": [{"from": "free Si2Cl6's Cl bonded to Si", "eV": {"r²SCAN": -1.55, "HSE06": -1.54, "PBEsol": -1.59}, "initial-state_part_in_r²SCAN_eV": -0.95, "final-state_part_in_r²SCAN_eV": -0.6}], "in_r²SCAN": {"bader_charge_without_and_with_the_hole_e": [-0.74, 0.02], "species'_gain_of_bader_electrons_with_the_hole": 0.11, "range_of_the_like_atoms'_initial-state_shifts_from_this_one_eV": [-0.19, 0.04], "correction_for_the_hole's_images_already_included_eV": 2.37}}, {"line": "Si 2p3/2", "atom": "Si3", "which_is": "Si in Cl5Si2, bonded to 3 Cl and Si", "atoms_like_it_with_itself": 1, "bond_lengths_ang": {"Cl": [2.04, 2.05, 2.05], "Si": [2.35]}, "height_over_the_clean_face's_outermost_heavy_atom_ang": 2.1, "binding_energy_eV": {"r²SCAN": 107.53, "HSE06": 107.65, "PBEsol": 107.36}, "shifts": [{"from": "the substrate's own line", "eV": {"r²SCAN": 0.51, "HSE06": 0.62, "PBEsol": 0.56}, "initial-state_part_in_r²SCAN_eV": 1.4, "final-state_part_in_r²SCAN_eV": -0.89}, {"from": "free Si2Cl6's Si bonded to 3 Cl and Si", "eV": {"r²SCAN": -1.65, "HSE06": -1.64, "PBEsol": -1.7}, "initial-state_part_in_r²SCAN_eV": -0.98, "final-state_part_in_r²SCAN_eV": -0.67}], "in_r²SCAN": {"bader_charge_without_and_with_the_hole_e": [2.01, 1.36], "species'_gain_of_bader_electrons_with_the_hole": 0.13, "correction_for_the_hole's_images_already_included_eV": 2.26}}, {"line": "N 1s", "atom": "N4", "which_is": "surface N bonded to H and Si, and to Si of the species", "atoms_like_it_with_itself": 1, "bond_lengths_ang": {"H": [1.03], "Si": [1.72], "species Si": [1.69]}, "hydrogen_bonds": ["donated to N, 2.26 Å from the H"], "height_over_the_clean_face's_outermost_heavy_atom_ang": 0.0, "binding_energy_eV": {"r²SCAN": 402.69, "HSE06": 402.73, "PBEsol": 402.73}, "in_r²SCAN": {"bader_charge_without_and_with_the_hole_e": [-2.01, -1.6], "correction_for_the_hole's_images_already_included_eV": 2.12}}], "agreement_of_the_functionals": {"shifts_whose_sign_they_agree_on": 4, "shifts_whose_sign_they_disagree_on": 0, "other_shifts_within_0.1_eV_of_zero_in_one_or_more": 1, "their_mean_span": "0.06 eV, or 5% of the shifts' mean size"}, "clean_face's_top_atoms'_binding_energies_in_r²SCAN_eV": ["N bonded to 2 H and Si, 0.0 Å deep: 403.10", "Si bonded to 3 O and N, 1.5 Å deep: 106.83", "Si bonded to 4 O, 2.4 Å deep: 107.11", "N bonded to 2 H and Si, 0.4 Å deep: 403.08", "Si bonded to 3 O and N, 1.9 Å deep: 106.82", "Si bonded to 4 O, 3.0 Å deep: 106.97"], "structure": {"about": "In Å, with z along the outward normal. The atoms with lines are numbered, and the rest of the species and the slab's nearest atoms follow.", "cell_ang": [[12.857, 0.0, 0.0], [-2.052, 12.692, 0.0], [0.0, 0.0, 23.0]], "atoms": ["Si1 0.00 0.00 0.00", "Cl2 -0.15 2.52 2.62", "Si3 0.21 2.25 0.63", "N4 -0.85 -0.26 -1.44", "Cl 2.08 2.99 0.23", "Cl -1.12 3.38 -0.43", "Cl -1.02 -0.96 1.49", "Cl 1.91 -0.71 -0.08", "H -1.84 -0.49 -1.33", "Si -0.53 0.40 -3.00", "O -1.83 1.26 -3.41", "H -0.71 -2.92 -1.62", "O 0.78 1.34 -2.87", "O -0.31 -0.78 -4.09", "H 0.95 5.24 -1.03", "H -3.92 3.00 -0.68", "H 4.63 1.99 -1.01", "H 2.02 -3.69 -1.18", "H 3.58 -3.38 -0.71", "O -2.95 4.47 -2.89", "N -4.05 -0.67 -1.80", "H 4.80 3.50 -1.66", "N 2.99 -3.64 -1.48", "H -4.28 0.31 -1.66", "O 1.90 -1.98 -3.36", "N 1.27 5.75 -1.84", "H 3.64 5.85 -1.18", "N 5.00 2.51 -1.79", "N -4.51 2.76 -1.46"]}, "run_times": ["the ground state of a slab in VASP, in PBEsol and then r²SCAN and then HSE06, with its answer to a field (126 atoms): 1,936 s on 16 vCPUs (AMD EPYC).", "a core hole of a slab in VASP, in PBEsol and then r²SCAN and then HSE06, 4 runs (126 atoms): 590 to 955 s each on 16 vCPUs (AMD EPYC, Intel Xeon)."]}